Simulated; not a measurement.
{"formula": "ScZrAl2", "space_group": "Cmmm", "property": "relaxed structure and formation energy", "method": {"name": "r²SCAN", "program": "dft", "known_error": "On alloys and other crystals with few anions or none in our tests, it missed measured formation enthalpies by 0.05 eV per atom and volumes by 1.5% on average. Its competing phases and elements may have used any of our builds. Put on one zero, their energies agreed within 0.13 meV per atom in nine of ten, but about one magnetic run in fifty ended in another state."}, "notes": ["A learned potential took the relaxation's first steps, and DFT finished it. No distortion of lower symmetry was looked for, except any that an order of spins or orbitals brings, so the crystal may be unstable against one.", "The hull is built from a list of measured and predicted phases of these elements, in the same method. Most of those were relaxed by a learned potential and then loosely by DFT, which in a few left the potential's cell as it was.", "In our tests the cohesive energies of 22 transition metals missed by 0.4 eV per atom on average, and a compound carries its elements' errors in proportion.", "The states at the Fermi level are averaged over about 0.1 eV.", "The formation energy is relative to hcp Sc (ferromagnetic in r²SCAN, unlike the real metal; the moments lower that metal by about 40 meV per Sc atom), ω-Zr (lower in r²SCAN than its usual form) and fcc Al."], "caution": "Some of these results are doubtful; see the notes after them.", "values": {"formation_energy_eV_per_atom": -0.466, "energy_above_hull_meV_per_atom": 44, "cohesive_energy_eV_per_atom": 4.69, "band_gap_eV": 0.0, "states_at_fermi_level_per_eV_per_atom": 0.62, "unenhanced_sommerfeld_coefficient_mJ_per_K2_per_mol_of_atoms": 1.47, "density_g_per_cm3": 4.1, "volume_Å3_per_atom": 19.27, "magnetic_order": "antiferromagnetic", "kind_of_order_is_decided_in_this_method": true, "net_moment_μB_per_formula_unit": 0.0, "dimensions_of_bonding": 3, "is_polar": false, "nearest_neighbours_Å": {"Sc–Al": 3.0, "Zr–Al": 3.0}, "neighbours": {"Sc": "8 Al at 3.00 Å, 2 Sc at 3.02 Å and 2 Zr at 3.05 Å [cuboctahedron]", "Zr": "8 Al at 3.00 Å, 2 Zr at 3.02 Å and 2 Sc at 3.05 Å [cuboctahedron]", "Al": "4 Sc at 3.00 Å, 4 Zr at 3.00 Å and 4 Al (2 at 3.02 and 2 at 3.05 Å) [cuboctahedron]"}, "lowest_mixture_of_other_formulas": [{"formula": "ScAl", "space_group": "Pbam", "share_of_atoms": 0.5, "formation_energy_eV_per_atom": -0.479, "structure_is_from": "OQMD"}, {"formula": "Zr6Al7", "space_group": "R-3m", "share_of_atoms": 0.325, "formation_energy_eV_per_atom": -0.558, "structure_is_by_analogy": true}, {"formula": "Zr4Al3", "space_group": "P6/mmm", "share_of_atoms": 0.175, "formation_energy_eV_per_atom": -0.512, "structure_is_from": "the Materials Project"}], "energy_above_that_mixture_meV_per_atom": 44}, "structure": {"cell": {"a": 6.099, "b": 8.356, "c": 3.025}, "sites": [["Sc", "2a", 0, 0, 0], ["Zr", "2b", 0.5, 0, 0], ["Al", "4f", 0.25, 0.25, 0.5]], "relaxed_in": "r²SCAN", "before_relaxation": {"source": "a calculated one from the Alexandria database", "space_group": "Cmmm", "cell": {"a": 6.054, "b": 8.28, "c": 3.083}, "sites": [["Sc", "2a", 0, 0, 0], ["Zr", "2b", 0.5, 0, 0], ["Al", "4f", 0.25, 0.25, 0.5]]}}, "notes_on_the_results": {"notes": ["Another structure of this formula, one from Alexandria in space group P4/mmm, lies 5 meV per atom below the crystal, which counts as a tie, and has nearly the same volume.", "DFT often gives a metal weak moments that the real one lacks, so this one's may not be real."]}, "run_times": {"relaxation_and_ground_state": ["The learned potential PET-MAD, first guess at the structure, which DFT may not use (4 atoms): 12 s on 4 vCPUs (AMD EPYC).", "r²SCAN single point, 10 runs: from 9 s (4 atoms, 120 k-points, spin-polarised) to 42 s (8 atoms, 216 k-points, spin-polarised, light settings) on 4 vCPUs (Intel Xeon), summing to 2.9 min.", "r²SCAN single point, 2 runs (spin-polarised): 23 s (8 atoms, 1,344 k-points) and 52 s (16 atoms, 128 k-points, light settings) on 16 vCPUs (Intel Xeon).", "r²SCAN relaxation, 4 runs (spin-polarised): from 7 s (4 atoms, 504 k-points, 5 steps) to 28 s (4 atoms, 2,662 k-points, 5 steps) on 16 vCPUs, summing to 78 s.", "r²SCAN single point with band energies (8 atoms, 1,344 k-points, bands at 260 k-points, spin-polarised): 10 s on 16 vCPUs (AMD EPYC).", "Together these used 56 vCPU-minutes."]}}